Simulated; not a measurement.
{"formula": "MnSiF6", "space_group": "R-3", "property": "refractive index and optical absorption", "method": {"name": "r²SCAN+U by independent particles, moved to HSE06's gap, without excitons, local fields, phonons or spin–orbit coupling", "program": "dft", "known_error": "We have no test on magnets, and in our tests on 54 other crystals with direct gaps over 1.2 eV, it missed the refractive index measured below the gap by 3% on average."}, "notes": ["In a magnet one shift for all transitions is crude, and those within an ion's own shell, which colour many such crystals, are missing.", "The onsets share the error of HSE06's gap. We have no test on such salts of divalent manganese, and in our tests on ten ionic halides without moments, to which it gave 4 to 6 eV, HSE06 was 1.1 to 2.6 eV narrower than the measured band gap.", "The remaining notes are on the crystal's structure and ground state.", "In our tests on five chlorides and bromides, the gap in r²SCAN with a U was up to 1.5 eV too narrow. We have tested no fluoride, whose gap may be several eV too narrow.", "r²SCAN+U can choose the wrong magnetic order, or give one to a crystal that really has none."], "caution": "The crystal's structure or ground state is in some doubt; see the notes after the results.", "values": {"refractive_index_at_long_wavelengths": 1.41, "electronic_permittivity": 1.99, "refractive_index_at_589_nm": 1.42, "birefringence_at_long_wavelengths": 0.001, "birefringence_at_589_nm": 0.001, "abbe_number": 110, "onset_of_direct_absorption_at_1_per_μm_eV": 7.38, "onset_above_band_gap_eV": 0.46, "onset_of_direct_absorption_at_10_per_μm_eV": 9.83, "direct_absorption_at_589_nm_per_μm": 0, "efficiency_of_an_ideal_solar_cell_0.5_μm_thick_by_direct_absorption_percent": 0.0}, "structure": {"cell": {"a": 4.994, "c": 13.263}, "sites": [["Mn", "3a", 0, 0, 0], ["Si", "3b", 0, 0, 0.5], ["F", "18f", 0.0429, 0.4062, 0.2404]], "relaxed_in": "r²SCAN+U (U = 1.7 eV on Mn)", "starting_structure": "a calculated one, made by putting other elements into a structure from the Materials Project or the Crystallography Open Database and relaxing it with the learned potential PET-OMat"}, "ground_state": {"method": "r²SCAN+U", "program": "dft", "energy_above_hull_meV_per_atom": 0, "magnetic_order": "antiferromagnetic", "kind_of_order_is_decided_in_this_method": false}, "notes_on_the_results": {"notes": ["Every transition is moved up by 1.17 eV, which makes the least direct gap 6.93 eV, as in HSE06. That is also its band gap.", "The transition across r²SCAN+U's least direct gap is forbidden or nearly so: its Kane energy 2|p|²/m is under 0.01 eV. The first transition at that point whose mean Kane energy is 1 eV or more lies 2.85 eV higher.", "Direct absorption that is under 1 per μm, but can still matter in a thick piece, begins at the least direct gap of 6.93 eV.", "The polarisations' onsets lie close together: their spread, from where one reaches 1 per μm to where all do, is 0.04 eV.", "Up to 14 eV, the mean ε₂, smoothed, has peaks of 1.1 at 11.1 eV and 1.2 at 11.9 eV.", "The remaining notes are on the crystal's structure and ground state.", "The magnetic order is undecided, since the lowest states are too close to rank with confidence.", "The gap depends on the order: in r²SCAN+U and on the same k-points, another state, with a net moment of 5.0 μB per formula unit, has a gap that is 0.37 eV narrower."]}, "run_times": {"this_property": ["HSE06 single point with band energies (16 atoms, 32 k-points, bands at 1 k-point, spin-polarised): 26 s on 16 vCPUs (AMD EPYC).", "r²SCAN+U single point with independent-particle optics, 2 runs (16 atoms, 256 k-points, spin-polarised): 16 s (1 k-point for the optics, 41 empty bands) and 5.1 min (57 empty bands) on 16 vCPUs (AMD EPYC).", "Together these used 93 vCPU-minutes."]}}